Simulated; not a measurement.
{"formula": "SrBiNbO6", "space_group": "P-31c", "property": "electronic permittivity and Born charges", "method": {"name": "HSE06 perturbation theory, with the ions held, on the structure from r²SCAN", "program": "dft", "known_error": "In our tests of HSE06 on 19 crystals without moments, the electronic permittivity was typically 2% from the measured one, and at worst 35% too low."}, "notes": ["The indices and the reflectance, at normal incidence, hold well below the gap and above the vibrations, and the polarisability is by Clausius and Mossotti's relation. A single permittivity is a mean over directions, and the single index and the reflectance follow from the mean electronic permittivity. The principal indices are listed lowest first, and the birefringence is their spread.", "Tensors have x along a and y in the plane of a and b, and a Born tensor is that of the atom at its site's listed position, with a row for each direction of the field.", "The structure's stability wasn't tested in HSE06.", "The values leave out spin–orbit coupling.", "The remaining notes are on the crystal's structure and ground state.", "The gap in r²SCAN is typically 20 to 30% too narrow, by our tests."], "values": {"electronic_permittivity": 4.12, "refractive_index": 2.03, "principal_refractive_indices": [1.729, 2.164, 2.164], "birefringence": 0.435, "reflectance_below_the_gap": 0.115, "electronic_polarisability_Å3_per_formula_unit": 16.7, "electronic_permittivity_tensor": [[4.68, 0, 0], [0, 4.68, 0], [0, 0, 2.99]], "born_charges_e": [{"site": "Sr", "mean": 2.74, "tensor": [[2.53, -0.01, 0], [0.01, 2.53, 0], [0, 0, 3.16]]}, {"site": "Bi", "mean": 4.63, "tensor": [[5.66, 0, 0], [0, 5.66, 0], [0, 0, 2.56]]}, {"site": "Nb", "mean": 6.3, "tensor": [[7.68, 0, 0], [0, 7.68, 0], [0, 0, 3.55]]}, {"site": "O", "mean": -2.28, "tensor": [[-2.7, -1.02, -0.31], [-1.09, -2.59, -0.65], [0.01, -0.62, -1.54]]}]}, "structure": {"cell": {"a": 5.479, "c": 10.586}, "sites": [["Sr", "2b", 0, 0, 0], ["Bi", "2c", "1/3", "2/3", 0.25], ["Nb", "2d", "2/3", "1/3", 0.25], ["O", "12i", 0.0139, 0.386, 0.6436]], "relaxed_in": "r²SCAN", "starting_structure": "a calculated one from the Alexandria database"}, "ground_state": {"method": "r²SCAN", "program": "dft", "energy_above_hull_meV_per_atom": 87, "magnetic_order": "none"}, "run_times": {"this_property": ["HSE06 single point (18 atoms, 32 k-points): 10 s on 16 vCPUs (AMD EPYC).", "HSE06 DFPT permittivity and Born charges with their ground state (18 atoms, 32 k-points, further k-points of its own for the field's response): 94 s on 32 vCPUs (Intel Xeon).", "Together these used 53 vCPU-minutes."]}}